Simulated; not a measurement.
{"formula": "Ba2Pd5P4", "space_group": "Fmmm", "property": "optical response and colour of a metal", "method": {"name": "r²SCAN", "program": "dft", "known_error": "In our tests on 21 metals, its reflectance near 633 nm missed the measured one by 4 percentage points in the median, but by 19 to 28 in copper, TiN and AuAl₂, and in an earlier test by 38 in VN."}, "notes": ["The spectrum is that of independent particles, without local fields or spin–orbit coupling. The free electrons' damping isn't calculated, but taken as 0.1 eV. The transitions between bands are smeared by 0.1 eV, and their lifetimes, which would smooth peaks and dips, are left out.", "A reflectance is a flat surface's at normal incidence, and the colour is that of its mirror reflection in daylight. They and ε are means over polarisations. The film is free-standing and has that mean ε, and the sunlight is AM1.5G. The sphere is far smaller than the wavelength, and a value for a range is a mean over photon energy.", "The lowest plasmon is taken as the first energy at which ε₁ rises through zero with an ε₂ under 2, or under 5 if that zero is sharp. The strongest peak of energy loss can lie far higher. Over 8 eV ε₁ often grazes zero, so the plasmon can be many eV wide, and another zero could have counted. Its energy hasn't been tested against measurement."], "structure": {"cell": {"a": 6.027, "b": 11.451, "c": 12.744}, "sites": [["Ba", "8i", 0, 0, 0.3512], ["Pd", "4a", 0, 0, 0], ["Pd", "8e", 0.25, 0.25, 0], ["Pd", "8f", 0.25, 0.25, 0.25], ["P", "16m", 0, 0.1576, 0.1255]], "relaxed_in": "r²SCAN", "starting_structure": "a calculated one from the Alexandria database"}, "values": {"unscreened_plasma_energy_of_free_electrons_eV": 3.18, "least_unscreened_plasma_energy_over_polarisations_eV": 2.95, "polarisation_of_plasmon_and_onset": "along b", "lowest_plasmon_eV": 11.69, "interband_onset_eV": null, "reflectance_percent": {"450 nm": 36, "550 nm": 43, "633 nm": 43, "650 nm": 42}, "permittivity_at_633_nm": {"ε1": 1.4, "ε2": 10}, "interband_ε2": {"0.5 eV": 51, "0.75 eV": 28, "1 eV": 26, "1.25 eV": 17, "1.5 eV": 14, "2 eV": 11, "3 eV": 6.4, "5 eV": 6.4}, "colour_CIELAB": {"L*": 72, "a*": -3, "b*": 8, "C*": 9}, "sunlight_absorbed_by_an_opaque_piece_percent": 50, "daylight_through_a_10_nm_film_percent": 40, "width_of_hyperbolic_range_eV": 0.0, "absorption_of_a_small_sphere_in_water_um2_per_um3": {"400 to 700 nm": 23, "700 to 1350 nm": 9.0}, "mean_interband_ε2_from_800_to_2500_nm": 25}, "ground_state": {"method": "r²SCAN", "program": "dft", "energy_above_hull_meV_per_atom": 63, "magnetic_order": "none"}, "notes_on_the_results": {"notes": ["The free electrons' plasma energy is 3.18 eV (2.9 along a, 3.4 along b and 3.2 along c). The plasmon is given for light polarised along b, where the crystal conducts best. That polarisation's ε₁ first rises through zero at 1.78 eV, but with an ε₂ of 8.2 that is too damped to count as a plasmon. The lowest zero that is sharp, or has little loss, is the plasmon at 11.69 eV.", "For light polarised along b, the ε₂ of the transitions between bands is already over 1 at 0.3 eV, the lowest energy that is looked at, so no onset is given. A clear window, in which it stays under 1 just above the plasmon, is looked for only where the plasmon lies under 5 eV.", "At 633 nm, by axis, ε is 6.2 + 9.6i along a, 3.4 + 9.3i along b and −5.4 + 12i along c. Depending on the polarisation, it reflects 35% along a, 36% along b and 56% along c, a contrast of 21 points.", "The absorption of a small sphere of it in water has no strong, clear peak between 0.5 and 5 eV. The sphere's plasmon needs ε₁ near −3.5 and a small ε₂.", "From 1.32 eV to 2.86 eV, ε₁ is negative for one polarisation and positive for another, and that is the widest of several such stretches. But to count as hyperbolic it has to be larger in size than ε₂ in both, and no such range is 0.05 eV wide. Within that stretch it comes nearest at 1.85 eV, where ε is 4.6 + 8.7i along a, 1.5 + 8.0i along b and −7.1 + 14i along c."]}, "run_times": {"this_property": ["r²SCAN single point with independent-particle optics (11 atoms, 7×7×7 k-mesh, 165 bands, k·p interpolation between the k-points): 2.5 min on 4 vCPUs (AMD EPYC)."]}}